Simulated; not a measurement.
{"formula": "Ti2VPt", "space_group": "P4_2/mmc", "property": "Bader charges", "method": {"name": "r²SCAN, with Bader's analysis of the density", "program": "our DFT code", "known_error": "In our tests on over 100 crystals, our DFT code's and VASP's mean charges of an element differed by 0.01 e in the median, and by about 0.3 e at most, in perchlorates, where our DFT code's match a calculation with all the electrons."}, "notes": ["A Bader charge is not an oxidation state: in a salt it's usually smaller, and in an alloy it also counts how the atoms share the space.", "Our own script averages the atoms' charges, and gives any maximum of the density on a bond between two like atoms of a non-metal or metalloid to those atoms.", "Electrons between the atoms, as in an electride, count as an atom's unless the density has a maximum there.", "The values leave out spin–orbit coupling."], "caution": "The crystal's structure or ground state is in some doubt; see the notes after the results.", "values": {"mean_charges_e": {"Ti": 1.01, "V": 0.58, "Pt": -2.6}, "mean_basin_volumes_Å3": {"Ti": 11.1, "V": 12.4, "Pt": 25.7}}, "structure": {"cell": {"a": 4.959, "c": 4.913}, "sites": [["Ti", "4j", 0.2538, 0, 0], ["V", "2f", 0.5, 0.5, 0.25], ["Pt", "2c", 0, 0.5, 0]], "relaxed_in": "r²SCAN", "starting_structure": "a calculated one from the Open Quantum Materials Database"}, "ground_state": {"method": "r²SCAN", "program": "our DFT code", "energy_above_hull_meV_per_atom": 11, "magnetic_order": "antiferromagnetic", "kind_of_order_is_decided_in_this_method": false}, "notes_on_the_results": {"notes": ["The remaining notes are on the crystal's structure and ground state.", "The crystal lies 11 meV per atom above another structure of this formula, one from OQMD in space group Ama2.", "The magnetic order is undecided, since the lowest states are too close to rank with confidence. DFT often gives a metal weak moments that the real one lacks, so this one's may not be real."]}, "run_times": {"this_property": ["Our DFT code, r²SCAN single point with Bader charges (8 atoms, 686 k-points, spin-polarised): 2.7 min on 4 vCPUs (AMD EPYC)."]}}